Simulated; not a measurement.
{"formula": "La2Ni3CuGa4", "space_group": "P-4m2", "property": "orbital make-up of the electronic states", "method": {"name": "r²SCAN, with Löwdin's projections of the states", "program": "our DFT code", "known_error": "In our tests on 61 crystals, our DFT code and VASP agreed within 0.05 eV on a centre and 1 point on a share nine times in ten, but another choice of orbitals often changes a share by 10 to 60% of itself, and typically moves a centre by 0.1 eV, or by 0.3 for an early metal's d and 0.7 for a metal's p."}, "notes": ["Our DFT code projects the states on free atoms' orbitals, made orthogonal by Löwdin's method, and our own script averages over energy, so counts and shares are approximate.", "A shell's centre is the mean energy of the middle 80% of its filled states, over all its element's atoms, and its marks are the means around their 10% and 90% points. Its count includes its share of the bonds, so a formally empty shell has one too.", "Energies are from the Fermi level, and states are counted down to −12 eV, or −17 for La 5d, Ga 4s and Ga 4p. A shell may have gaps between its marks, so its centre is a mean and needn't be a level. Weight in a distant band can pull a mark far out, and the centre too.", "Densities of states are of both spins, and are converged to about 5%, except beside narrow peaks and in dips. Those at the Fermi level are averaged over about 0.1 eV, so beside a steep edge they take in its tail.", "The rest of the states lies in shells that aren't named, such as most elements' outer s, or in no orbital, as between the atoms. Most metals' empty p shells aren't projected on, so their neighbours' counts and shares take in part of that weight.", "The d shell of La is wide enough to take in part of the neighbours' states, so its weight in the filled states and at the Fermi level can be too high.", "The f shell of La is empty in the free atom, so its count is mixed in from other states, and its weight in the filled states and at the Fermi level depends much on the projection."], "values": {"filled_shells": {"La 5d": {"electrons_per_atom": 2.2, "centre_eV": -2.56, "lower_mark_eV": -6.9, "upper_mark_eV": -0.3}, "La 4f": {"electrons_per_atom": 0.2, "centre_eV": -1.67, "lower_mark_eV": -4.4, "upper_mark_eV": -0.2}, "Ni 3d": {"electrons_per_atom": 8.9, "centre_eV": -1.76, "lower_mark_eV": -2.7, "upper_mark_eV": -0.9}, "Cu 3d": {"electrons_per_atom": 9.7, "centre_eV": -3.38, "lower_mark_eV": -4.0, "upper_mark_eV": -2.4}, "Ga 4s": {"electrons_per_atom": 1.2, "centre_eV": -6.51, "lower_mark_eV": -8.4, "upper_mark_eV": -2.5}, "Ga 4p": {"electrons_per_atom": 2.3, "centre_eV": -2.68, "lower_mark_eV": -7.5, "upper_mark_eV": -0.4}}, "states_at_the_fermi_level_per_eV_per_atom": 0.73, "mean_states_per_eV_per_atom_in_ranges_from_the_fermi_level": {"−1.5 to 0 eV": 0.83, "−0.3 to 0 eV": 0.71, "0 to 0.3 eV": 0.7, "0 to 1.5 eV": 0.49}, "shares_at_the_fermi_level_percent": {"Ga 4p": 36, "La 5d": 25, "Ni 3d": 25, "Ga 4s": 3, "La 4f": 2, "Cu 3d": 2, "the rest": 7}, "states_at_the_fermi_level_per_eV_per_atom_of_its_element": {"La 5d": 0.91, "La 4f": 0.09, "Ni 3d": 0.6, "Cu 3d": 0.15, "Ga 4s": 0.055, "Ga 4p": 0.66}}, "structure": {"cell": {"a": 4.26, "c": 9.684}, "sites": [["La", "2g", 0, 0.5, 0.2481], ["Ni", "1a", 0, 0, 0], ["Ni", "2g", 0, 0.5, 0.6269], ["Cu", "1b", 0.5, 0.5, 0], ["Ga", "1c", 0.5, 0.5, 0.5], ["Ga", "1d", 0, 0, 0.5], ["Ga", "2g", 0, 0.5, 0.8761]], "relaxed_in": "r²SCAN", "starting_structure": "a calculated one from the Alexandria database"}, "ground_state": {"method": "r²SCAN", "program": "our DFT code", "energy_above_hull_meV_per_atom": 20, "magnetic_order": "none"}, "notes_on_the_results": {"notes": ["Within 1.5 eV of the Fermi level the density of states, per eV and atom and averaged over about 0.1 eV, is highest (2.87) at the lower end of that range. Within 1.5 eV of the Fermi level it is lowest (0.33) at +1.20 eV."]}, "run_times": {"this_property": ["Our DFT code, r²SCAN single point with density of states (10 atoms, 256 k-points, 1,792-point k-mesh for the density of states): 35 s on 16 vCPUs (AMD EPYC)."]}}